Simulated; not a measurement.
{"formula": "Na2MnFeO4", "space_group": "P2/m", "property": "magnetic ground state among collinear orders", "method": {"name": "r²SCAN+U (U = 1.7 eV on Mn and 2.5 eV on Fe)", "program": "dft", "known_error": "On oxides and halides with a U in our tests, it told rightly whether a magnet has a net moment or is an antiferromagnet in 158 of 184, missed measured ordered moments by 0.3 μB on average, and gave an order to 10 of 11 that really have none. Its competing phases and elements may have used any of our builds. Put on one zero, their energies agreed within 0.13 meV per atom in nine of ten, but about one magnetic run in fifty ended in another state."}, "notes": ["The moments are spins alone, and a site's is that within a sphere whose radius is about 0.4 of its atom's shortest bond.", "A label such as O1 counts that element's sites, in the structure's order.", "In our tests on oxides, the gap in r²SCAN with a U missed measured ones by 0.5 eV on average, and was about as often too wide as too narrow."], "caution": "Some of these results are doubtful; see the notes after them.", "values": {"magnetic_order": "antiferromagnetic", "kind_of_order_is_decided_in_this_method": false, "net_moment_μB_per_formula_unit": 0.0, "site_moments_μB": {"Mn": [3.36, -3.36], "Fe": [3.94, -3.94], "O1": [0.08, -0.08], "O2": [0.21, -0.21]}, "list_of_orders": [{"order": "the ground state's order (spins opposed in all of the Fe–Mn pairs at 3.00 Å, none of the Mn–Mn pairs at 3.10 Å and all at 5.56 Å)", "energy_meV_per_magnetic_atom": -57}, {"order": "Fe opposed to Mn (spins opposed in all of the Fe–Mn pairs at 3.00 Å, none of the Mn–Mn pairs at 3.10 Å and none at 5.56 Å)", "energy_meV_per_magnetic_atom": -57}, {"order": "spins opposed in half of the Fe–Mn pairs at 3.00 Å, none of the Mn–Mn pairs at 3.10 Å and none at 5.56 Å", "energy_meV_per_magnetic_atom": -31}, {"order": "parallel spins", "energy_meV_per_magnetic_atom": 0}]}, "structure": {"cell": {"a": 5.146, "b": 3.095, "c": 5.549, "beta": 106.58}, "sites": [["Na", "1a", 0, 0, 0], ["Na", "1e", 0.5, 0.5, 0], ["Mn", "1f", 0, 0.5, 0.5], ["Fe", "1g", 0.5, 0, 0.5], ["O", "2m", 0.2434, 0, 0.7074], ["O", "2n", 0.2536, 0.5, 0.3035]], "relaxed_in": "r²SCAN+U (U = 1.7 eV on Mn and 2.5 eV on Fe)", "starting_structure": "a calculated one from the Alexandria database"}, "ground_state": {"method": "r²SCAN+U", "program": "dft", "energy_above_hull_meV_per_atom": 25}, "notes_on_the_results": {"notes": ["By their coarse meshes of k-points, the list's energies can be several meV off.", "The magnetic order is undecided, since the lowest states are too close to rank with confidence. One of them has a net moment of 1.0 μB per formula unit, and the values are for another. Spins are opposed in all of the Fe–Mn pairs at 3.00 Å and in none of the Fe–Fe pairs at 3.10 Å.", "This is the lowest state found from 11 collinear starts. The list's distances and energies, per Mn or Fe atom, are from rougher runs with fewer k-points, on the structure relaxed from parallel spins. With the two compared states relaxed and with the full k-points, this state lies 58 meV per Mn or Fe atom below parallel spins. The gap depends on the order: in r²SCAN+U and on the same k-points, another state, with a net moment of 1.0 μB per formula unit, has a gap that is 0.24 eV narrower. The list leaves out further states, from −31 up.", "The electrons with a U may settle in several states, and this is the lowest that a search found in this cell."]}}